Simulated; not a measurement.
{"formula": "Rb2Sc2PaSe6", "space_group": "C2/m", "property": "band gap", "method": {"name": "HSE06, without phonons or spin–orbit coupling", "program": "dft", "known_error": "We have no test on such magnets, and in our tests on four magnetic dioxides of actinides HSE06 missed the measured gap by 0.3 eV on average."}, "notes": ["Spin–orbit coupling, which is left out, splits a partly filled f shell, and may change this gap markedly.", "Coordinates of k are in the reciprocal axes of the conventional cell.", "The remaining notes are on the crystal's structure and ground state.", "Few compounds of Pa have been made, so a missing competing phase is likelier than usual.", "A partly filled 5f shell has several states in r²SCAN, and a calculation can end in one that is up to 0.1 eV per atom above the lowest, with another gap and another ranking of the magnetic orders.", "r²SCAN puts the filled 5f levels of protactinium too high and the empty ones too low, so the real gap may be much wider than r²SCAN's.", "r²SCAN+rVV10 can choose the wrong magnetic order, or give one to a crystal that really has none."], "caution": "The crystal's structure or ground state is in some doubt; see the notes after the results.", "structure": {"cell": {"a": 6.933, "b": 12.086, "c": 8.367, "beta": 105.8}, "sites": [["Rb", "4g", 0, 0.1642, 0], ["Sc", "4h", 0, 0.3331, 0.5], ["Pa", "2c", 0, 0, 0.5], ["Se", "4i", 0.2857, 0, 0.3103], ["Se", "8j", 0.2349, 0.1727, 0.6892]], "relaxed_in": "r²SCAN+rVV10", "starting_structure": "a calculated one from the Alexandria database"}, "values": {"band_gap_eV": 1.85, "gap_type": "direct", "valence_top_at": "zone-boundary point k = (0.5, 0.5, −0.5)", "conduction_bottom_at": "zone-boundary point k = (0.5, 0.5, −0.5)", "least_direct_gap_eV": 1.85, "band_gap_with_spin_orbit_eV": null}, "ground_state": {"method": "r²SCAN+rVV10", "program": "dft", "energy_above_hull_meV_per_atom": 0, "band_gap_eV": 0.45, "band_gap_with_spin_orbit_eV": 0.31, "magnetic_order": "ferromagnetic", "kind_of_order_is_decided_in_this_method": false}, "notes_on_the_results": {"notes": ["Both edges belong to the majority spin.", "The valence bands are as high at the zone-boundary point k = (0, 1, 0), to within 0.01 eV.", "HSE06 with spin–orbit coupling isn't set up here for magnets. The change that the coupling makes in r²SCAN+rVV10 would leave a gap of 1.71 eV, but what it does to this partly filled shell there needn't hold in HSE06.", "The remaining notes are on the crystal's structure and ground state.", "The ground state's moments on protactinium are the spins alone, without the orbital moments that spin–orbit coupling brings. The real moments on protactinium, and their order, may be quite different, or they may vanish.", "The magnetic order is undecided, since the lowest states are too close to rank with confidence."]}, "run_times": {"this_property": ["HSE06 single point with band energies, 2 runs (11 atoms, 3×3×3 k-mesh, bands at 5 k-points, spin-polarised): 4.2 to 4.6 min each on 16 vCPUs.", "PBEsol+U single point, 2 runs (11 atoms, 12 k-points, spin-polarised): 26 s to 4.3 min each on 4 vCPUs (Intel Xeon).", "PBEsol+U search for the lowest filling of the orbitals (11 atoms, 12 k-points, spin-polarised, light settings): 2.6 min on 4 vCPUs (Intel Xeon).", "Together these used 2.8 vCPU-hours."]}}